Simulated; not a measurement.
{"formula": "MnHfSb2O8", "space_group": "Cmmm", "property": "surface energy and band edges", "of": {"face": "(1 3 0)", "terminations": ["2 O, with 2 O at 0.32 Å, MnHf at 0.45 Å and 2 O at 0.91 Å beneath it as cut", "2 O, with 2 Sb at 1.22 Å beneath it as cut"]}, "method": {"name": "r²SCAN+U (U = 1.7 eV on Mn) on a slab, with HSE06 for the band edges that are marked so", "program": "dft"}, "notes": ["The cut isn't flat, but goes round some atoms.", "The cut breaks 4.5 Hf–O (2.14 Å), 4.5 Mn–O (2.17 Å) and 3.0 Sb–O (1.95 Å) bonds per nm², for the two new faces together.", "The slab's two sides differ, so its energy and stress are their means, and any pair of numbers is in the order of the terminations.", "With a U, the d or f electrons at a face may have several states, and no other was sought.", "The slab is bare and stoichiometric. A learned potential (PET-OMat) chose its cut and starting positions, from which r²SCAN+U relaxed it, with its middle held.", "The values leave out spin–orbit coupling.", "The remaining notes are on the crystal's structure and ground state.", "In our tests on oxides of divalent Mn or Ni, the gap in r²SCAN with a U was mostly too narrow, by up to 1.8 eV.", "r²SCAN+U can choose the wrong magnetic order, or give one to a crystal that really has none."], "caution": "Some of these results are doubtful; see the notes after them.", "values": {"mean_surface_energy_J_per_m2": null, "ionisation_energy_eV": null, "electron_affinity_eV": null}, "structure": {"cell": {"a": 6.668, "b": 6.902, "c": 6.286}, "sites": [["Mn", "2a", 0, 0, 0], ["Hf", "2d", 0, 0, 0.5], ["Sb", "4l", 0, 0.5, 0.2463], ["O", "4i", 0, 0.3145, 0], ["O", "4j", 0, 0.3108, 0.5], ["O", "8o", 0.2084, 0, 0.261]], "relaxed_in": "r²SCAN+U (U = 1.7 eV on Mn)", "starting_structure": "a calculated one from the Alexandria database", "slab": {"atoms": 192, "thickness_A": 17.4, "surface_cell": {"a": 10.58, "b": 12.57, "gamma": 90.0}}}, "ground_state": {"method": "r²SCAN+U", "program": "dft", "energy_above_hull_meV_per_atom": 29, "magnetic_order": "antiferromagnetic"}, "notes_on_the_results": {"notes": ["The slab, or the cell that it's set against, may not have kept the crystal's state of spins and orbitals, since the slab has under a quarter of that cell's gap. So its figures are unreliable, and none is given as a value."], "on_the_method": {"known_error": "None applies, since it gives no value."}}, "run_times": {"this_property": ["The learned potential PET-OMat, first guess at the structure, which DFT may not use (24 atoms): 8 s on 4 vCPUs (AMD EPYC).", "The learned potential PET-OMat, screening and relaxations of candidate slabs, 5 runs: from 8 s (at most 96 atoms) to 6.5 min (at most 96 atoms, 8 faces) on 16 vCPUs (AMD EPYC), summing to 20 min.", "r²SCAN+U relaxation in a fixed cell, 8 runs (spin-polarised, cell with vacuum): from 73 s (72 atoms, 9 k-points, 5 steps) to 11 min (192 atoms, 6 k-points, 8 steps) on 16 vCPUs (AMD EPYC), summing to 38 min.", "r²SCAN+U single point, 16 runs (spin-polarised): from 17 s (24 atoms, 99 k-points) to 11 min (192 atoms, 9 k-points, cell with vacuum) on 16 vCPUs (AMD EPYC), summing to 50 min.", "r²SCAN+U single point with band energies, 5 runs (spin-polarised): from 15 s (24 atoms, 81 k-points, bands at 1 k-point) to 19 min (192 atoms, 9 k-points, bands at 12 k-points, cell with vacuum) on 16 vCPUs (AMD EPYC), summing to 42 min.", "r²SCAN+U single point with band energies (24 atoms, 30 k-points, bands at 1 k-point, spin-polarised): 28 s on 4 vCPUs (AMD EPYC).", "HSE06 single point with band energies (24 atoms, 30 k-points, bands at 3 k-points, spin-polarised): 52 s on 16 vCPUs (AMD EPYC).", "HSE06 single point, 4 runs (4 k-points, spin-polarised, cell with vacuum): from 5.2 min (72 atoms) to 20 min (120 atoms) on 16 vCPUs (AMD EPYC), summing to 53 min.", "Together these used 55 vCPU-hours.", "These runs were for 4 cuts of its faces together."]}}